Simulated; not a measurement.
{"formula": "Co5GaS8", "space_group": "F-43m", "property": "electronic permittivity and Born charges", "method": {"name": "HSE06 perturbation theory, with the ions held, on the structure from r²SCAN, in its magnetic order and averaged over that order's domains", "program": "dft", "known_error": "In our tests of HSE06 on 15 magnetic insulators, beside four in which it gave no value or didn't finish, the electronic permittivity was typically 6% from the measured one, and no crystal's mean error was much over 10%, except in two compounds of Eu, whose values were 20 and 51% too high."}, "notes": ["The indices and the reflectance, at normal incidence, hold well below the gap and above the vibrations, and the polarisability is by Clausius and Mossotti's relation.", "Tensors have x along a and y in the plane of a and b, and a Born tensor is that of the atom at its site's listed position, with a row for each direction of the field. An element's sites are numbered in the structure's order.", "The structure's stability wasn't tested in HSE06.", "The remaining notes are on the crystal's structure and ground state.", "r²SCAN's large moments can open a gap in a chalcogenide or pnictide of Fe, Co or Ni that is really a metal, as FeSe is, though a real gap may also be over twice as wide.", "r²SCAN can choose the wrong magnetic order, or give one to a crystal that really has none."], "caution": "Some of these results are doubtful; see the notes after them.", "values": {"electronic_permittivity": 12.9, "refractive_index": 3.59, "principal_refractive_indices": [3.586, 3.586, 3.586], "birefringence": 0.0, "reflectance_below_the_gap": 0.318, "electronic_polarisability_Å3_per_formula_unit": 41.2, "electronic_permittivity_tensor": [[12.9, 0, 0], [0, 12.9, 0], [0, 0, 12.9]], "born_charges_e": [{"site": "Co1", "mean": 0.09}, {"site": "Co2", "mean": 0.93, "tensor": [[0.93, 0.54, 0.54], [0.54, 0.93, 0.54], [0.54, 0.54, 0.93]]}, {"site": "Ga", "mean": 3.01}, {"site": "S1", "mean": -1.26, "tensor": [[-1.26, -0.08, -0.08], [-0.08, -1.26, -0.08], [-0.08, -0.08, -1.26]]}, {"site": "S2", "mean": -0.45, "tensor": [[-0.45, 0.99, 0.99], [0.99, -0.45, 0.99], [0.99, 0.99, -0.45]]}]}, "structure": {"cell": {"a": 9.525}, "sites": [["Co", "4a", 0, 0, 0], ["Co", "16e", 0.6275, 0.6275, 0.6275], ["Ga", "4c", 0.25, 0.25, 0.25], ["S", "16e", 0.3887, 0.3887, 0.3887], ["S", "16e", 0.8626, 0.8626, 0.8626]], "relaxed_in": "r²SCAN", "starting_structure": "a calculated one from the Alexandria database"}, "ground_state": {"method": "r²SCAN", "program": "dft", "energy_above_hull_meV_per_atom": 20, "magnetic_order": "antiferromagnetic"}, "notes_on_the_results": {"notes": ["Where the gap without exact exchange is narrow or closed, as it is here, HSE06's electronic permittivity can be far off.", "The remaining notes are on the crystal's structure and ground state.", "The Co ions lie on a symmetry axis and, by a rough count from the net moment, may have their d level partly filled. Uniform strains that split it led to no clearly lower state, but no run started from a Jahn–Teller distortion that alternates from ion to ion. So r²SCAN could have missed a gap that needs such a distortion, or an order of the orbitals or charges.", "In its magnetic order, a distortion strains the crystal by up to 0.6% and shifts atoms by up to 0.04 Å, which is averaged out in the structure that is given."]}, "run_times": {"this_property": ["HSE06 single point (28 atoms, 25 k-points, spin-polarised): 70 s on 16 vCPUs (AMD EPYC).", "HSE06 DFPT permittivity and Born charges with their ground state (28 atoms, 25 k-points, further k-points of its own for the field's response, spin-polarised): 17 min on 32 vCPUs (AMD EPYC).", "Together these used 9.6 vCPU-hours."]}}